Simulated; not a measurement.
{"formula": "Al2GeTe", "space_group": "I-42d", "property": "surface energy and band edges", "of": {"face": "(1 0 1)", "terminations": ["half a plane of Te, with Al at 0.67 Å beneath it as cut", "half a plane of Te, with Al at 0.90 Å beneath it as cut"]}, "method": {"name": "r²SCAN+rVV10 on a slab, with HSE06 for the band edges that are marked so", "program": "dft", "known_error": "We haven't tested such a face's values against measurement."}, "notes": ["The surface stress is rough: in our test on one face of a metal, it went from 0.8 to 1.9 N/m with the mesh and the thickness.", "The cut leaves half of one plane on each side, and a face that ends in a whole plane can have very different values.", "The cut breaks 7.5 Al–Te (2.74 Å) and 2.5 Al–Ge (2.44 Å) bonds per nm², for the two new faces together.", "The slab's two sides differ, so its energy and stress are their means, and any pair of numbers is in the order of the terminations.", "The slab is bare and stoichiometric. A learned potential (PET-OMat) chose its cut and starting positions, from which r²SCAN+rVV10 relaxed it, with its middle held. A reconstruction may have been missed.", "The remaining notes are on the crystal's structure and ground state.", "The gap in r²SCAN+rVV10 is typically 20 to 30% too narrow, by our tests.", "With spin–orbit coupling a gap in r²SCAN+rVV10 is usually too narrow, so it needn't be nearer the real one than the gap without."], "caution": "Some of these results are doubtful; see the notes after them.", "structure": {"cell": {"a": 5.963, "c": 11.924}, "sites": [["Al", "8d", 0.207, 0.25, 0.125], ["Ge", "4a", 0, 0, 0], ["Te", "4b", 0, 0, 0.5]], "relaxed_in": "r²SCAN+rVV10", "starting_structure": "a calculated one from the Alexandria database", "slab": {"atoms": 64, "thickness_A": 21.3, "surface_cell": {"a": 7.3, "b": 11.16, "gamma": 102.6}}}, "values": {"mean_surface_energy_J_per_m2": 0.95, "ionisation_energy_eV": null, "electron_affinity_eV": null, "mean_tensile_surface_stress_averaged_over_directions_N_per_m": 0.4, "outer_atoms_move_out_from_slab_middle_A": [{"Te": 0.06}, {"Te": 0.19}]}, "ground_state": {"method": "r²SCAN+rVV10", "program": "dft", "energy_above_hull_meV_per_atom": 0, "magnetic_order": "none"}, "notes_on_the_results": {"notes": ["Once relaxed, the slab seems to have an electric field inside, which tilts its levels from one face to the other. So its levels are unreliable, and aren't given as values.", "Relaxing moves Al atoms by up to 2.1 Å, so the values are of a face that has rearranged, and may no longer end as it was cut.", "The slab has no gap, because its faces have states of their own or charge passes between them. Moments or a larger reconstruction could open a gap and lower the energy.", "The values leave out spin–orbit coupling, which takes the crystal's gap from 1.30 to 1.15 eV, and can move both band edges.", "Another cut of this face gives 0.92 J/m².", "Another cut of this face, which the learned potential puts about as low or lower, wasn't calculated to the end or failed a check."]}, "run_times": {"this_property": ["The learned potential PET-OMat, first guess at the structure, which DFT may not use (8 atoms): 7 s on 4 vCPUs (Intel Xeon).", "The learned potential PET-OMat, screening and relaxations of candidate slabs, 3 runs (at most 128 atoms): from 76 s (1 face) to 4.9 min (13 faces) on 16 vCPUs (AMD EPYC), summing to 8.0 min.", "r²SCAN+rVV10 relaxation in a fixed cell, 2 runs (cell with vacuum): 23 s (24 atoms, 9 k-points, 4 steps) and 51 s (48 atoms, 6 k-points, 7 steps) on 16 vCPUs (Intel Xeon).", "r²SCAN+rVV10 relaxation in a fixed cell, 2 runs (9 k-points, cell with vacuum, 6 steps): 43 s (24 atoms) and 2.5 min (40 atoms) on 4 vCPUs (Intel Xeon).", "r²SCAN+rVV10 single point, 9 runs: from 6 s (8 atoms, 54 k-points) to 2.0 min (48 atoms, 15 k-points, cell with vacuum) on 4 vCPUs, summing to 6.2 min.", "r²SCAN+rVV10 single point, 2 runs (32 atoms, cell with vacuum): 15 s (12 k-points) and 2.4 min (80 k-points) on 16 vCPUs.", "r²SCAN+rVV10 single point with band energies, 3 runs (cell with vacuum): from 38 s (40 atoms, 9 k-points, bands at 20 k-points) to 95 s (64 atoms, 15 k-points, bands at 18 k-points) on 16 vCPUs (AMD EPYC), summing to 3.1 min.", "r²SCAN+rVV10 single point with band energies (8 atoms, 75 k-points, bands at 1 k-point): 8 s on 4 vCPUs (AMD EPYC).", "HSE06 single point with band energies (8 atoms, 75 k-points, bands at 3 k-points): 17 s on 16 vCPUs (AMD EPYC).", "r²SCAN+rVV10 single point, 3 runs: from 17 s (16 atoms, 30 k-points) to 24 s (24 atoms, 9 k-points, cell with vacuum) on 4 vCPUs (AMD EPYC), summing to 60 s.", "r²SCAN+rVV10 single point, 9 runs: from 22 s (48 atoms, 6 k-points, cell with vacuum) to 2.9 min (64 atoms, 40 k-points, cell with vacuum) on 16 vCPUs (AMD EPYC), summing to 11 min.", "HSE06 single point, 4 runs (cell with vacuum): from 26 s (24 atoms, 4 k-points) to 3.3 min (48 atoms, 6 k-points) on 16 vCPUs (AMD EPYC), summing to 7.0 min.", "r²SCAN+rVV10 relaxation in a fixed cell, 5 runs (cell with vacuum): from 38 s (32 atoms, 16 k-points, 4 steps) to 3.2 min (64 atoms, 20 k-points, 9 steps) on 16 vCPUs (AMD EPYC), summing to 8.8 min.", "r²SCAN+rVV10 single point with band energies (8 atoms, 32 k-points, bands at 1 k-point): 7 s on 4 vCPUs (Intel Xeon 6975P-C).", "Together these used 12 vCPU-hours.", "These runs were for 5 cuts of its faces together."]}}